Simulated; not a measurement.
{"series": "Permittivity and gap: rutile TiO₂ with 2 Mg for Ti and 4 M for Ti in 12 formula units, in the lowest arrangement found, stress-free", "what_changes": "M", "about": "These values are gathered from the members' own records, and the series may have further members that aren't given here. A pair of members is compared in the methods that have both. The methods disagree on it if two put it in opposite orders, each by more than any stated margin, and it's otherwise too close to tell if one is within that margin. Signs are counted likewise. A percentage is null where the mean size is within the margin. Agreement between methods doesn't show that they're right.", "quantities": [{"quantity": "1000 over the mean static permittivity", "methods_and_checks": ["DFT in VASP at 0 K, in small ordered cells, from structures that the learned potential PET-MAD proposed. Each functional has its own relaxations. A ferroelectric cell's permittivity is that of one frozen domain. So a dopant or strain that makes it more polar can lower it here, and yet raise it at room temperature, by bringing the Curie point nearer. No such permittivity has a check against measurements. Of the checks against measurements that bear on such cells, r²SCAN+rVV10 passed 1 and missed 3, as the members' records say. It missed the check of changes with doping and alloying. A doped cell is one arrangement in one shape of cell, either of which can decide the sign of a change. Undoped rutile TiO₂ is much too soft here. Its permittivity in r²SCAN+rVV10 is about 270 along a and 440 along c, against a measured 90 and 167 at room temperature, and 115 and 251 at 4 K (Samara and Peercy). So it probably turns polar too readily with strain or dopants. In PBEsol even the stress-free crystal distorts, by its vibration at (½, ½, ¼), which the real one doesn't."], "members": [{"member": "Sb", "note": "As the cell repeats, its added Sb and Mg atoms form endless sheets of sites under 4.7 Å apart.", "r²SCAN+rVV10": 34.5, "PBEsol": 27.2, "LDA": 34.5}, {"member": "Ta", "note": "As the cell repeats, its added Mg and Ta atoms form an endless network of sites under 4.7 Å apart.", "r²SCAN+rVV10": 8.6, "PBEsol": 5.2}], "agreement": {"margin": 0.4, "all methods": {"on_each_member's_sign": {"agree": 2, "disagree": 0}, "on_each_pair's_order": {"agree": 1, "disagree": 0}}, "PBEsol against r²SCAN+rVV10": {"on_each_member's_sign": {"agree": 2, "disagree": 0}, "on_each_pair's_order": {"agree": 1, "disagree": 0}, "mean_difference": -5.35, "mean_absolute_difference_as_percent_of_the_mean_size": 24.8, "mean_absolute_difference_in_changes_between_members_as_percent_of_their_mean_size": 15.1}}}, {"quantity": "the permittivity between fields of ±1 MV/cm along the most polarisable axis", "methods_and_checks": ["DFT in VASP at 0 K, in small ordered cells, from structures that the learned potential PET-MAD proposed. Each functional has its own relaxations. Of the checks against measurements that bear on such cells, r²SCAN+rVV10 passed none and missed 1, as the members' records say. A doped cell is one arrangement in one shape of cell, either of which can decide the sign of a change."], "members": [{"member": "Sb", "note": "As the cell repeats, its added Sb and Mg atoms form endless sheets of sites under 4.7 Å apart.", "r²SCAN+rVV10": 32.8, "PBEsol": 41.6, "LDA": 32.6}, {"member": "Ta", "note": "As the cell repeats, its added Mg and Ta atoms form an endless network of sites under 4.7 Å apart.", "r²SCAN+rVV10": 108.0, "PBEsol": 134.0}], "agreement": {"margin": 3.2, "all methods": {"on_each_member's_sign": {"agree": 2, "disagree": 0}, "on_each_pair's_order": {"agree": 1, "disagree": 0}}, "PBEsol against r²SCAN+rVV10": {"on_each_member's_sign": {"agree": 2, "disagree": 0}, "on_each_pair's_order": {"agree": 1, "disagree": 0}, "mean_difference": 17.4, "mean_absolute_difference_as_percent_of_the_mean_size": 24.7, "mean_absolute_difference_in_changes_between_members_as_percent_of_their_mean_size": 22.9}}}, {"quantity": "the gap, in eV", "methods_and_checks": ["DFT in VASP at 0 K, in small ordered cells, from structures that the learned potential PET-MAD proposed. Each functional has its own relaxations, but for the hybrids and any G₀W₀, which are on the r²SCAN+rVV10 structures. Of the checks against measurements that bear on such cells, HSE06 passed 1 and missed none, as the members' records say. A doped cell is one arrangement in one shape of cell, either of which can decide the sign of a change."], "members": [{"member": "Sb", "note": "As the cell repeats, its added Sb and Mg atoms form endless sheets of sites under 4.7 Å apart.", "r²SCAN+rVV10": 2.5, "PBEsol": 2.0, "LDA": 1.99, "HSE06": 3.79, "dielectric-dependent hybrid": 3.88}, {"member": "Ta", "note": "As the cell repeats, its added Mg and Ta atoms form an endless network of sites under 4.7 Å apart.", "r²SCAN+rVV10": 2.55, "PBEsol": 2.15, "LDA": 2.15, "HSE06": 3.78, "dielectric-dependent hybrid": 3.65}], "agreement": {"margin": 0.02, "all methods": {"on_each_member's_sign": {"agree": 2, "disagree": 0}, "on_each_pair's_order": {"agree": 0, "disagree": 1}}, "PBEsol against r²SCAN+rVV10": {"on_each_member's_sign": {"agree": 2, "disagree": 0}, "on_each_pair's_order": {"agree": 1, "disagree": 0}, "mean_difference": -0.45, "mean_absolute_difference_as_percent_of_the_mean_size": 17.8, "mean_absolute_difference_in_changes_between_members_as_percent_of_their_mean_size": 200.0}, "LDA against r²SCAN+rVV10": {"on_each_member's_sign": {"agree": 2, "disagree": 0}, "on_each_pair's_order": {"agree": 1, "disagree": 0}, "mean_difference": -0.455, "mean_absolute_difference_as_percent_of_the_mean_size": 18.0, "mean_absolute_difference_in_changes_between_members_as_percent_of_their_mean_size": 220.0}, "HSE06 against r²SCAN+rVV10": {"on_each_member's_sign": {"agree": 2, "disagree": 0}, "on_each_pair's_order": {"agree": 0, "disagree": 0, "too_close_to_tell": 1}, "mean_difference": 1.26, "mean_absolute_difference_as_percent_of_the_mean_size": 49.9, "mean_absolute_difference_in_changes_between_members_as_percent_of_their_mean_size": 120.0}, "dielectric-dependent hybrid against r²SCAN+rVV10": {"on_each_member's_sign": {"agree": 2, "disagree": 0}, "on_each_pair's_order": {"agree": 0, "disagree": 1}, "mean_difference": 1.24, "mean_absolute_difference_as_percent_of_the_mean_size": 49.1, "mean_absolute_difference_in_changes_between_members_as_percent_of_their_mean_size": 560.0}}}]}